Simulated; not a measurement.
{"formula": "Ca4NiO6", "space_group": "R-3c", "property": "point defect", "of": {"defect": "C on O's site"}, "method": {"name": "r²SCAN supercell at one k-point, searched from several starting structures in PBEsol, corrected for its size, and set against HSE06's band edges", "program": "VASP 6.6.1, with our DFT code for the band edges and the permittivity, and pydefect 0.10.1 for the correction", "known_error": "Twenty-four acceptors' levels were 0.26 eV from measured ones on average, and mostly too deep; formation energies were 0.5 eV off for Schottky and Frenkel pairs, nearly all in halides, and a like calculation of neutral oxygen vacancies was 0.8 eV off."}, "notes": ["Charges from +4 to −2 were calculated, in a supercell of 88 atoms whose images lie 11.1 Å apart. There, at one mean-value k-point, away from Γ, VASP relaxed 28 defect structures with PBEsol, and then, with r²SCAN, the best at each charge that the defect held. A relaxation stops, often at its first step in the second functional, once it is predicted to gain under 4 meV more in the first or 8 meV in the second, and that gain is counted. One that runs out of steps may have up to 50 meV left. The size correction (after Kumagai and Oba) uses a static permittivity of 15.2 to 16.2 by axis.", "The remaining notes are on the crystal's structure and ground state.", "The gap in r²SCAN is typically 20 to 30% too narrow, by our tests."], "caution": "Some of these results are doubtful; see the notes after them.", "structure": {"cell": {"a": 9.093, "c": 11.075}, "sites": [["Ca", "6a", 0, 0, 0.25], ["Ca", "18e", 0.3714, 0, 0.25], ["Ni", "6b", 0, 0, 0], ["O", "36f", 0.0296, 0.1846, 0.4006]], "relaxed_in": "r²SCAN", "starting_structure": "a guess, made by putting other elements into another crystal's structure, and relaxing or resizing it with learned potentials"}, "values": {"stable_charges": null, "transition_levels": null, "formation_energy_with_fermi_level_at_valence_band_top_eV": null, "formation_energy_with_fermi_level_in_mid_gap_eV": null}, "ground_state": {"method": "r²SCAN", "program": "our DFT code", "energy_above_hull_meV_per_atom": 0, "magnetic_order": "none"}, "notes_on_the_results": {"notes": ["The band edges are HSE06's, by our DFT code, 3.0 eV apart. Aligned by the mean electrostatic potential, HSE06's valence-band top lies 0.81 eV below r²SCAN's, and its conduction-band bottom 0.51 eV above r²SCAN's, whose gap is 1.72 eV with the supercell's settings. Unless it is said below, a deep level stays put while those edges move, so its depth changes by that edge's shift.", "The defect's levels aren't settled, since at a charge of +3 and 0 a run didn't finish or didn't settle.", "The study goes on without counting those runs of the defect, so none of the numbers below is settled. As the Fermi level rises through the gap, the defect's charge goes from +4 to +3, then +1, then 0. (+4/+3) lies 0.54 eV above the valence-band top and 2.50 eV below the conduction-band bottom. (+3/+1) lies 1.81 eV above the valence-band top and 1.23 eV below the conduction-band bottom. It takes more than one electron at once (negative U), and there the charge +2 lies 0.21 eV higher. (+1/0) isn't settled: at a charge of 0, a state that holds its electron may be missing. It isn't known whether the defect can turn negative.", "At a charge of +1, with one unpaired electron and 72% of the atoms' spin on one Ni, it has 1 O at 1.24 Å, 1 Ni at 1.93 Å and 3 Ca at 2.45 to 2.68 Å, where O had 1 Ni at 1.91 Å and 5 Ca at 2.28 to 2.57 Å (of which 2 Ca are now 2.73 to 2.77 Å away), and one O atom has moved 1.5 Å towards the defect's site. At a charge of +3, with one unpaired electron and 74% of the atoms' spin on one Ni, it has 3 O at 1.31 to 1.39 Å and 1 Ni at 1.89 Å, where O had 1 Ni at 1.91 Å and 5 Ca at 2.28 to 2.57 Å (of which 5 Ca are now 2.78 to 4.80 Å away), and lies 2.4 Å off the site, and one Ni atom has moved 1.0 Å off its site. At a charge of +4, with two unpaired electrons and 60% of the atoms' spin on one Ni, it has 3 O at 1.29 to 1.38 Å, 1 Ni at 1.98 Å and 1 Ca at 2.74 Å, where O had 1 Ni at 1.91 Å and 5 Ca at 2.28 to 2.57 Å (of which 4 Ca are now 3.21 to 4.79 Å away), and lies 2.4 Å off the site, and one Ni atom has moved 1.0 Å off its site.", "Formation energy, not settled: 7.86 eV with the Fermi level in mid-gap (2.76 eV at the valence-band top and 9.85 eV or less at the conduction-band bottom), with chemical potentials, counted from the elements at 0 K, of −4.22 eV for C and −0.75 eV for O, in equilibrium with solid CaO from the Materials Project, solid CaCO₃ from the Materials Project and solid Ca₃Ni₂O₆ (structure by analogy). By these energies the crystal can't form from O₂ at 1000 K and 1 bar (−1.10 eV for O), so the growth that needs the least of that gas is taken, whether or not it is the best.", "At a charge of +1 the defect can capture a hole from the valence-band top, which frees 1.61 eV. Its luminescence isn't settled, since its levels aren't, so these numbers are only for information. The atoms then rearrange, by 12.4 amu^½ Å in mass-weighted distance, and give 0.99 eV to phonons, so the emission peaks at 0.62 eV. Of that relaxation, 0.17 eV is the correction for the cell's size, mostly for the ions' polarisation beyond it. The motion and its forces are only those within the cell. An atom moves by 1.5 Å or more, so that distance is too long if a like site lies nearer. By the forces that set off that motion, the phonons' mean energy is 42 meV, and so the Huang–Rhys factor is 23. That makes the band 0.48 eV wide at half its height in the cold, and 0.59 eV at 300 K. The two states' parabolas cross 0.10 eV up, which is the classical barrier to capture without light. Any error in HSE06's gap passes into these energies. This capture is at the level (+2/+1), 1.61 eV above the valence-band top and 1.43 eV below the conduction-band bottom. That isn't among the levels above, since the state at a charge of +2 misses being stable by 0.21 eV where it comes nearest. In that state, with two unpaired electrons and 68% of the atoms' spin on one Ni, it has 2 O at 1.31 Å, 1 Ni at 1.78 Å and 1 Ca at 2.50 Å, where O had 1 Ni at 1.91 Å and 5 Ca at 2.28 to 2.57 Å (of which 4 Ca are now 2.82 to 4.16 Å away), and lies 1.8 Å off the site, and one Ni atom has moved 0.8 Å off its site.", "At a charge of +3 and 0 at least one starting structure didn't settle, or rearranged the whole cell, and is left out.", "These further numbers aren't settled. By r²SCAN's own states, at +4, +3, +2, +1, 0, −1 and −2, (+1/0) lies 0.41 eV inside the conduction band. A carrier in a wide orbital is counted from its band edge there, and moves with it from r²SCAN to HSE06. The energy of so spread an electron depends on the cell. At its one k-point, the perfect crystal's lowest empty level lies 0.01 eV above the conduction-band bottom.", "No charge more positive than +4 was calculated, though it may reach one, so a level may be missing, and the formation energy too high. Each charge's spin was chosen at a k-point that splits degenerate levels, and in PBEsol unless another came close there, so a higher one may be the true one. At a charge of +3 and +4 it has moved so far that it is really an interstitial beside a vacancy. Only the nearest neighbours are listed, so longer bonds may be left out. The host's Ni may turn high-spin beside a defect, which wasn't sought, so lower states may have been missed."]}, "run_times": {"this_property": ["Our DFT code, r²SCAN single point (22 atoms, 32 k-points): 10 s on 4 vCPUs (Intel Xeon).", "Our DFT code, HSE06 single point (22 atoms, 32 k-points): 48 s on 16 vCPUs (Intel Xeon).", "Our DFT code, r²SCAN single point with band energies (22 atoms, 108 k-points, bands at 4 k-points): 24 s on 4 vCPUs (Intel Xeon).", "Our DFT code, r²SCAN DFPT Γ-point phonons, permittivity and Born charges with their ground state (22 atoms, 54 k-points, further k-points of its own for the field's response): 97 s on 16 vCPUs (Intel Xeon).", "pydefect, finite-size charge corrections, 31 runs: 1 to 5 s each on 4 vCPUs, summing to 78 s.", "Its runs, timed or not, include those on the perfect crystal, and any on an element, but not those behind its hull of competing phases."]}}